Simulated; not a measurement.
{"formula": "La2AgP2O", "space_group": "C2/m", "property": "surface energy and band edges", "of": {"face": "(4 0 -3)", "termination": "P, with O at 0.20 Å beneath it as cut"}, "method": {"name": "r²SCAN on a slab, with HSE06 for the band edges that are marked so", "program": "dft", "known_error": "In our tests on ten faces, ionisation energies were on average 0.4 eV off in HSE06 and 0.8 in r²SCAN, and up to 1.1 and 1.7 too low (MgO), and seven faces' affinities 0.3 and 0.4 eV off on average, and up to 0.9 and 1.2; the surface energy is untested."}, "notes": ["The cut breaks 10.2 La–P (3.04 to 3.31 Å), 2.5 Ag–P (2.51 Å) and 2.5 La–O (2.42 Å) bonds per nm², besides 5.1 La–Ag (3.33 Å) contacts, for the two new faces together.", "The slab is bare and stoichiometric. A learned potential (PET-OMat) chose its cut and starting positions, from which r²SCAN relaxed it, with its middle held. A reconstruction may have been missed.", "The remaining notes are on the crystal's structure and ground state.", "r²SCAN puts Cu's and Ag's filled d levels too high, so such a compound's gap is typically 0.6 to 1.1 eV too narrow, and can close."], "values": {"surface_energy_J_per_m2": 0.74, "ionisation_energy_eV": 3.73, "electron_affinity_eV": 3.38, "ionisation_energy_hse06_eV": 3.88, "electron_affinity_hse06_eV": 3.31, "gap_at_face_eV": 0.35, "tensile_surface_stress_averaged_over_directions_N_per_m": 1.1, "outer_atoms_move_out_from_slab_middle_A": {"P": -0.15}}, "structure": {"cell": {"a": 15.312, "b": 4.34, "c": 10.157, "beta": 131.01}, "sites": [["La", "4i", 0.1339, 0, 0.3119], ["La", "4i", 0.1726, 0, 0.7307], ["Ag", "4i", 0.4109, 0, 0.1223], ["P", "4i", 0.1517, 0, 0.0312], ["P", "4i", 0.454, 0, 0.55], ["O", "4i", 0.278, 0, 0.6286]], "relaxed_in": "r²SCAN", "starting_structure": "a calculated one, made by putting other elements into a structure from the Materials Project or the Crystallography Open Database and relaxing it with the learned potential PET-OMat", "slab": {"atoms": 72, "thickness_A": 19.4, "surface_cell": {"a": 4.34, "b": 18.24, "gamma": 83.2}}}, "ground_state": {"method": "r²SCAN", "program": "dft", "energy_above_hull_meV_per_atom": 6, "magnetic_order": "none"}, "run_times": {"this_property": ["The learned potential PET-OMat, first guess at the structure, which DFT may not use (12 atoms): 6 s on 4 vCPUs (Intel Xeon).", "The learned potential PET-OMat, screening and relaxations of candidate slabs, 3 runs (at most 128 atoms): from 40 s (1 face) to 5.3 min (14 faces) on 16 vCPUs, summing to 6.8 min.", "r²SCAN relaxation in a fixed cell, 7 runs (cell with vacuum): from 40 s (24 atoms, 18 k-points, 6 steps) to 3.1 min (96 atoms, 6 k-points, 7 steps) on 16 vCPUs (Intel Xeon), summing to 12 min.", "r²SCAN single point, 13 runs: from 17 s (24 atoms, 15 k-points, cell with vacuum) to 2.8 min (36 atoms, 91 k-points, cell with vacuum) on 16 vCPUs (Intel Xeon), summing to 16 min.", "r²SCAN single point, 2 runs (12 atoms): 37 s (154 k-points) and 42 s (140 k-points) on 4 vCPUs (Intel Xeon).", "r²SCAN single point with band energies, 2 runs (bands at 14 k-points, cell with vacuum): 2.5 min (72 atoms, 14 k-points) and 2.7 min (96 atoms, 9 k-points) on 16 vCPUs (Intel Xeon).", "r²SCAN single point with band energies, 2 runs (12 atoms, bands at 1 k-point): 19 s (72 k-points) and 19 s (81 k-points) on 4 vCPUs (Intel Xeon).", "HSE06 single point with band energies (12 atoms, 72 k-points, bands at 3 k-points): 51 s on 16 vCPUs (Intel Xeon).", "HSE06 single point (12 atoms, 72 k-points): 4.2 min on 16 vCPUs (AMD EPYC).", "HSE06 single point, 3 runs (cell with vacuum): from 3.0 min (24 atoms, 15 k-points) to 6.8 min (48 atoms, 4 k-points) on 16 vCPUs (Intel Xeon), summing to 13 min.", "Together these used 16 vCPU-hours.", "These runs were for 4 cuts of its faces together."]}}